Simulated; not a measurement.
{"formula": "CsYSn2Cl8", "space_group": "P-1", "property": "orbital make-up of the electronic states", "method": {"name": "r²SCAN+rVV10, with Löwdin's projections of the states", "program": "our DFT code", "known_error": "In our tests on 61 crystals, our DFT code and VASP agreed within 0.05 eV on a centre and 1 point on a share nine times in ten, but another choice of orbitals often changes a share by 10 to 60% of itself, and typically moves a centre by 0.1 eV, or by 0.3 for an early metal's d and 0.7 for a metal's p."}, "notes": ["Our DFT code projects the states on free atoms' orbitals, made orthogonal by Löwdin's method, and our own script averages over energy, so counts and shares are approximate.", "A shell's centre is the mean energy of the middle 80% of its filled states, over all its element's atoms, and its marks are the means around their 10% and 90% points. Its count includes its share of the bonds, so a formally empty shell has one too.", "Energies are from the valence-band top, and states are counted down to −17 eV. A shell may have gaps between its marks, so its centre is a mean and needn't be a level. Weight in a distant band can pull a mark far out, and the centre too.", "The shares of the highest filled and the lowest empty state are means over any states that are degenerate with them. Those within 0.3 eV can differ, since a flatter band nearby can outweigh that state.", "The rest of the states lies in shells that aren't named, such as most elements' outer s, or in no orbital, as between the atoms. Most metals' empty p shells aren't projected on, so their neighbours' counts and shares take in part of that weight.", "The empty d shell of Cs isn't projected on, so the other atoms' shares take in part of that weight.", "The d shell of Y is wide enough to take in part of the neighbours' states, so its weight in the filled states can be too high.", "These states are calculated without spin–orbit coupling, which would split Cs 5p and Sn 5p.", "The remaining notes are on the crystal's structure and ground state.", "The gap of a halide in r²SCAN+rVV10 is typically 25 to 35% too narrow, by our tests."], "caution": "The crystal's structure or ground state is in some doubt; see the notes after the results.", "values": {"filled_shells": {"Cs 5p": {"electrons_per_atom": 6.0, "centre_eV": -6.8, "lower_mark_eV": -6.9, "upper_mark_eV": -6.3}, "Y 4d": {"electrons_per_atom": 1.6, "centre_eV": null, "lower_mark_eV": null, "upper_mark_eV": -1.5}, "Sn 5s": {"electrons_per_atom": 1.9, "centre_eV": -4.24, "lower_mark_eV": -7.8, "upper_mark_eV": -0.3}, "Sn 5p": {"electrons_per_atom": 1.4, "centre_eV": null, "lower_mark_eV": null, "upper_mark_eV": -0.6}, "Cl 3p": {"electrons_per_atom": 5.5, "centre_eV": -2.15, "lower_mark_eV": -3.8, "upper_mark_eV": -1.0}}, "shares_within_0.3_eV_of_the_valence_band_top_percent": {"Cl 3p": 56, "Sn 5s": 29, "Sn 5p": 12, "Y 4d": 1, "the rest": 2}, "shares_within_0.3_eV_of_the_conduction_band_bottom_percent": {"Sn 5p": 50, "Y 4d": 27, "Cl 3p": 8, "Sn 5s": 2, "the rest": 14}, "shares_of_the_highest_filled_state_percent": {"Cl 3p": 58, "Sn 5s": 30, "Sn 5p": 11, "the rest": 1}, "shares_of_the_lowest_empty_state_percent": {"Sn 5p": 48, "Y 4d": 26, "Cl 3p": 8, "Sn 5s": 2, "the rest": 16}}, "structure": {"cell": {"a": 6.033, "b": 6.539, "c": 9.601, "alpha": 80.28, "beta": 85.75, "gamma": 90.34}, "sites": [["Cs", "1a", 0, 0, 0], ["Y", "1b", 0, 0, 0.5], ["Sn", "2i", 0.5227, 0.5237, 0.2497], ["Cl", "2i", 0.2443, 0.8611, 0.3029], ["Cl", "2i", 0.2564, 0.3457, 0.4659], ["Cl", "2i", 0.259, 0.8501, 0.7026], ["Cl", "2i", 0.2378, 0.4425, 0.0898]], "relaxed_in": "r²SCAN+rVV10", "starting_structure": "a calculated one from the Alexandria database"}, "ground_state": {"method": "r²SCAN+rVV10", "program": "our DFT code", "energy_above_hull_meV_per_atom": 68, "magnetic_order": "none"}, "notes_on_the_results": {"notes": ["Part of Y 4d lies far down, among the s bands, which pull its lower mark down to −14.5 eV, and can pull its centre too, which comes out at −4.28 eV, so neither is given as a value.", "Part of Sn 5p lies far down, among the s bands, which pull its lower mark down to −14.4 eV, and can pull its centre too, which comes out at −4.27 eV, so neither is given as a value.", "The highest energy at which Cs 5p holds most of the states is −6.72 eV, and the next band begins 0.45 eV above that.", "The remaining notes are on the crystal's structure and ground state.", "The crystal's relaxation moved far from the starting structure."]}, "run_times": {"this_property": ["Our DFT code, r²SCAN+rVV10 single point with density of states (12 atoms, 48 k-points, 486-point k-mesh for the density of states): 22 s on 16 vCPUs (AMD EPYC)."]}}